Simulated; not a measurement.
{"formula": "Hf2CrIr", "space_group": "P4/mmm", "property": "relaxed structure and formation energy", "method": {"name": "r²SCAN", "program": "our DFT code", "known_error": "On magnetic metals in our tests, it missed measured formation enthalpies by 0.08 eV per atom and volumes by 2% on average. Its competing phases and elements may have used any of our builds. Put on one zero, their energies agreed within 0.13 meV per atom in nine of ten, but about one magnetic run in fifty ended in another state."}, "notes": ["A learned potential took the relaxation's first steps, and DFT finished it. No distortion of lower symmetry was looked for, except any that an order of spins or orbitals brings, so the crystal may be unstable against one.", "The values with spin–orbit coupling rest on a further run, with no atom moved and the spins started along c. All the others leave it out. In our tests on six compounds, our DFT code and VASP differed by 0.01 eV per atom on average in the coupling's effect on the formation energy.", "The hull is built from a list of measured and predicted phases of these elements, in the same method. Most of those were relaxed by a learned potential and then loosely by DFT, which in a few left the potential's cell as it was.", "In our tests the cohesive energies of 22 transition metals missed by 0.4 eV per atom on average, and a compound carries its elements' errors in proportion.", "The states at the Fermi level are averaged over about 0.1 eV.", "The formation energy is relative to hcp Hf, antiferromagnetic bcc Cr and fcc Ir.", "r²SCAN puts the magnetic metals Cr, Fe and Co too low in energy beside many of their compounds, so one that has been made can seem unstable, most of all where that element is among its competing phases. In our tests, the formation energies of CoSb, Co₂P, Zr₂Co, HfCo₂, FeGe, FeSi and Cr₃Si lay about 0.1 to 0.2 eV per atom above measured ones, but those of Pt's alloys with Cr or Fe (CrPt₃, FePt, FePt₃ and Fe₃Pt) lay about as far below.", "r²SCAN can give a metal moments that are too large, or that the real one lacks, and can choose the wrong order."], "values": {"formation_energy_eV_per_atom": -0.488, "energy_above_hull_meV_per_atom": 121, "cohesive_energy_eV_per_atom": 6.32, "band_gap_eV": 0.0, "states_at_fermi_level_per_eV_per_atom": 0.6, "unenhanced_sommerfeld_coefficient_mJ_per_K2_per_mol_of_atoms": 1.42, "density_g_per_cm3": 14.71, "volume_Å3_per_atom": 16.97, "magnetic_order": "ferromagnetic", "kind_of_order_is_decided_in_this_method": true, "net_moment_μB_per_formula_unit": 1.09, "formation_energy_with_spin_orbit_eV_per_atom": -0.5, "band_gap_with_spin_orbit_eV": 0.0, "states_at_fermi_level_with_spin_orbit_per_eV_per_atom": 0.59, "dimensions_of_bonding": 3, "is_polar": false, "nearest_neighbours_Å": {"Hf–Cr": 2.8, "Hf–Ir": 2.8}, "neighbours": {"Hf": "4 Cr at 2.80 Å, 4 Ir at 2.80 Å and 6 Hf (2 at 3.22 and 4 at 3.24 Å)", "Cr": "8 Hf at 2.80 Å, 2 Cr at 3.22 Å and 4 Ir at 3.24 Å", "Ir": "8 Hf at 2.80 Å, 2 Ir at 3.22 Å and 4 Cr at 3.24 Å"}, "lowest_mixture_of_other_formulas": [{"formula": "Hf2Ir", "space_group": "Pnma", "share_of_atoms": 0.75, "formation_energy_eV_per_atom": -0.812, "structure_is_from": "OQMD"}, {"formula": "Cr", "share_of_atoms": 0.25}], "energy_above_that_mixture_meV_per_atom": 121}, "structure": {"cell": {"a": 4.587, "c": 3.225}, "sites": [["Hf", "2e", 0, 0.5, 0.5], ["Cr", "1a", 0, 0, 0], ["Ir", "1c", 0.5, 0.5, 0]], "relaxed_in": "r²SCAN", "before_relaxation": {"source": "a calculated one from the Alexandria database", "space_group": "P4/mmm", "cell": {"a": 4.558, "c": 3.29}, "sites": [["Hf", "2e", 0, 0.5, 0.5], ["Cr", "1a", 0, 0, 0], ["Ir", "1c", 0.5, 0.5, 0]]}}, "notes_on_the_results": {"notes": ["Another structure of this formula, one built by analogy with a form of Hf₂MnIr, in space group Fm-3m, lies 10 meV per atom above the crystal."]}, "run_times": {"relaxation_and_ground_state": ["The learned potential PET-OMat, first guess at the structure, which DFT may not use (4 atoms): 10 s on 4 vCPUs (AMD EPYC).", "Our DFT code, r²SCAN single point, 19 runs: from 7 s (4 atoms, 648 k-points, light settings) to 51 s (8 atoms, 648 k-points, spin-polarised) on 4 vCPUs (Intel Xeon), summing to 5.6 min.", "Our DFT code, r²SCAN single point, 6 runs (spin-polarised): from 14 s (16 atoms, 200 k-points, light settings) to 2.6 min (16 atoms, 792 k-points) on 16 vCPUs (Intel Xeon), summing to 4.5 min.", "Our DFT code, r²SCAN relaxation, 2 runs (4 atoms, spin-polarised): 16 s (512 k-points, 5 steps) and 29 s (504 k-points, 8 steps) on 4 vCPUs (Intel Xeon).", "Our DFT code, r²SCAN relaxation, 7 runs (spin-polarised): from 12 s (8 atoms, 288 k-points, 4 steps) to 50 s (16 atoms, 140 k-points, 4 steps) on 16 vCPUs (Intel Xeon), summing to 2.9 min.", "Our DFT code, r²SCAN relaxation (8 atoms, 252 k-points, spin-polarised, 9 steps): 82 s on 16 vCPUs (Intel Xeon).", "Our DFT code, r²SCAN single point with band energies (4 atoms, 3,000 k-points, bands at 282 k-points, spin-polarised): 20 s on 16 vCPUs (AMD EPYC).", "Our DFT code, r²SCAN single point with density of states (4 atoms, 2,000 k-points, spin-polarised): 39 s on 4 vCPUs (Intel Xeon).", "Our DFT code, r²SCAN+SOC single point with density of states (4 atoms, 2,000 k-points): 46 s on 16 vCPUs (Intel Xeon).", "Together these used 3.1 vCPU-hours."]}}